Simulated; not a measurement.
{"formula": "Fe2Co3", "space_group": "C2/m", "property": "magnetic ground state among collinear orders", "method": {"name": "r²SCAN", "program": "dft", "known_error": "On metals of V to Ni other than oxides and halides in our tests, it told rightly whether a magnet has a net moment or is an antiferromagnet in 82 of 96, made strong magnets' net moments 14% too large on average, and gave moments to 13 of 22 that have no magnetic order. Its competing phases and elements may have used any of our builds. Put on one zero, their energies agreed within 0.13 meV per atom in nine of ten, but about one magnetic run in fifty ended in another state."}, "notes": ["The moments are spins alone, and a site's is that within a sphere whose radius is about 0.4 of its atom's shortest bond.", "A label such as Co1 counts that element's sites, in the structure's order.", "Moments that are too large can reverse the polarisation's sign, as they do in iron.", "r²SCAN puts the magnetic metals Cr, Fe and Co too low in energy beside many of their compounds, so one that has been made can seem unstable, most of all where that element is among its competing phases.", "In our tests r²SCAN made most magnetic metals' net moments too large, a few by over half. A weak moment can be several times too large, and even a large one may not be real."], "caution": "Some of these results are doubtful; see the notes after them.", "values": {"magnetic_order": "ferromagnetic", "kind_of_order_is_decided_in_this_method": true, "net_moment_μB_per_formula_unit": 11.29, "magnetisation_T": 2.33, "site_moments_μB": {"Fe": 2.9, "Co1": 2.03, "Co2": 2.03}, "spin_polarisation_at_fermi_level_percent": -54, "list_of_orders": [{"order": "parallel spins", "energy_meV_per_magnetic_atom": 0}, {"order": "spins opposed in 1/3 of the Co2–Fe pairs at 2.43 Å, none of the Co1–Fe pairs at 2.45 Å and none of the Fe–Fe pairs at 2.50 Å", "energy_meV_per_magnetic_atom": 163}, {"order": "spins opposed in 1/3 of the Co2–Fe pairs at 2.43 Å, half of the Co1–Fe pairs at 2.45 Å and none of the Fe–Fe pairs at 2.50 Å", "energy_meV_per_magnetic_atom": 249}, {"order": "spins opposed in all of the Co2–Fe pairs at 2.43 Å, none of the Co1–Fe pairs at 2.45 Å and none of the Fe–Fe pairs at 2.50 Å", "energy_meV_per_magnetic_atom": 332}, {"order": "Co opposed to Fe (spins opposed in all of the Co2–Fe pairs at 2.43 Å, all of the Co1–Fe pairs at 2.45 Å and none of the Fe–Fe pairs at 2.50 Å)", "energy_meV_per_magnetic_atom": 454}]}, "structure": {"cell": {"a": 11.669, "b": 3.987, "c": 2.453, "beta": 98.22}, "sites": [["Fe", "4i", 0.398, 0, 0.6015], ["Co", "2a", 0, 0, 0], ["Co", "4i", 0.199, 0, 0.7912]], "relaxed_in": "r²SCAN", "starting_structure": "a calculated one from the Alexandria database"}, "ground_state": {"method": "r²SCAN", "program": "dft", "energy_above_hull_meV_per_atom": 66}, "notes_on_the_results": {"notes": ["By their coarse meshes of k-points, the list's energies can be several meV off.", "The polarisation is averaged over about 0.1 eV, and is negative since it favours the minority spin.", "Another structure of this formula, one from Alexandria in space group I4/mmm, lies 66 meV per atom below the crystal.", "This is the lowest state found from 26 collinear starts. The list's distances and energies, per Fe or Co atom, are from rougher runs with fewer k-points, on the structure relaxed from parallel spins. With the two compared states relaxed and with the full k-points, the best other state lies 152 meV per Fe or Co atom higher. The list leaves out further states, from +285 up."]}}